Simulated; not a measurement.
{"series": "The ions of TaEtClₙ, in the gas", "what_changes": "the number of Cl ligands, n", "about": "These values are gathered from the members' own records, and the series may have further members that aren't given here. A pair of members is compared in the methods that have both. The methods disagree on it if two put it in opposite orders, each by more than any stated margin, and it's otherwise too close to tell if one is within that margin. Signs are counted likewise. A percentage is null where the mean size is within the margin. Agreement between methods doesn't show that they're right.", "quantities": [{"quantity": "the vertical ionisation energy, in eV", "methods_and_checks": ["Single points in PySCF, in a triple-zeta basis with diffuse functions (quadruple zeta for CCSD(T)), on ωB97X-D3(BJ) structures, with a shared spin–orbit shift and, unless the value is vertical, zero-point energy. A member may never have been made. The check that follows covers only the members that are marked as within it. On 24 measured vertical ionisation energies of transition metals' compounds (d⁰ and d¹⁰ halides and oxides, metallocenes and two carbonyls), ωB97M-V is off by a mean of 0.22 eV (2.3%), which passes the limit of 5% that was set beforehand, as do its trends."], "members": [{"member": "TaEt", "ωB97M-V": 6.9, "PBE0-D3(BJ)": 6.57, "r²SCAN-D4": 6.47, "B2GP-PLYP-D3(BJ)": 6.76, "CCSD(T)": 6.88}, {"member": "TaEtCl", "note": "TaEtCl has 2 further Ta–H contacts at a bonding distance (2.09 Å). The methods disagree on the spin of TaEtCl: the quartet is lower in PBE0-D3(BJ), by up to 0.05 eV. The relaxed TaEtCl is taken as the doublet in every method. In the reference determinant of CCSD(T), TaEtCl is a mixture of spins (⟨S²⟩ is 1.05, against 0.75 for a pure doublet), which makes CCSD(T) less sure.", "ωB97M-V": 7.34, "PBE0-D3(BJ)": 7.11, "r²SCAN-D4": 7.12, "B2GP-PLYP-D3(BJ)": 7.21, "CCSD(T)": 7.27}, {"member": "TaEtCl2", "note": "The singlet of TaEtCl2 lies too close to its triplet to be sure of its spin.", "ωB97M-V": 7.38, "PBE0-D3(BJ)": 7.35, "r²SCAN-D4": 7.27, "B2GP-PLYP-D3(BJ)": 7.27, "CCSD(T)": 7.35}, {"member": "TaEtCl3", "ωB97M-V": 7.23, "PBE0-D3(BJ)": 7.11, "r²SCAN-D4": 6.98, "B2GP-PLYP-D3(BJ)": 7.0, "CCSD(T)": 7.08}, {"member": "TaEtCl4", "ωB97M-V": 10.31, "PBE0-D3(BJ)": 10.03, "r²SCAN-D4": 9.82, "B2GP-PLYP-D3(BJ)": 10.19, "CCSD(T)": 10.29}], "agreement": {"margin": 0.05, "all methods": {"on_each_member's_sign": {"agree": 5, "disagree": 0}, "on_each_pair's_order": {"agree": 8, "disagree": 0, "too_close_to_tell": 2}}, "PBE0-D3(BJ) against ωB97M-V": {"on_each_member's_sign": {"agree": 5, "disagree": 0}, "on_each_pair's_order": {"agree": 8, "disagree": 0, "too_close_to_tell": 2}, "mean_difference": -0.198, "mean_absolute_difference_as_percent_of_the_mean_size": 2.5, "mean_absolute_difference_in_changes_between_members_as_percent_of_their_mean_size": 10.9}, "r²SCAN-D4 against ωB97M-V": {"on_each_member's_sign": {"agree": 5, "disagree": 0}, "on_each_pair's_order": {"agree": 9, "disagree": 0, "too_close_to_tell": 1}, "mean_difference": -0.3, "mean_absolute_difference_as_percent_of_the_mean_size": 3.8, "mean_absolute_difference_in_changes_between_members_as_percent_of_their_mean_size": 13.9}, "B2GP-PLYP-D3(BJ) against ωB97M-V": {"on_each_member's_sign": {"agree": 5, "disagree": 0}, "on_each_pair's_order": {"agree": 9, "disagree": 0, "too_close_to_tell": 1}, "mean_difference": -0.146, "mean_absolute_difference_as_percent_of_the_mean_size": 1.9, "mean_absolute_difference_in_changes_between_members_as_percent_of_their_mean_size": 3.7}, "CCSD(T) against ωB97M-V": {"on_each_member's_sign": {"agree": 5, "disagree": 0}, "on_each_pair's_order": {"agree": 9, "disagree": 0, "too_close_to_tell": 1}, "mean_difference": -0.058, "mean_absolute_difference_as_percent_of_the_mean_size": 0.7, "mean_absolute_difference_in_changes_between_members_as_percent_of_their_mean_size": 4.4}}}, {"quantity": "the adiabatic ionisation energy, in eV", "methods_and_checks": ["Single points in PySCF, in a triple-zeta basis with diffuse functions (quadruple zeta for CCSD(T)), on ωB97X-D3(BJ) structures, with a shared spin–orbit shift and, unless the value is vertical, zero-point energy. A member may never have been made. Each ion has the lowest form that any start reached. Other isomers weren't searched for, and may lie lower. The check that follows covers only the members that are marked as within it. On 23 measured adiabatic ionisation energies of transition metals' compounds (small oxides, carbonyls, Cp compounds and three monofluorides), ωB97M-V is off by a mean of 0.22 eV (2.9%), which passes the limit of 5% that was set beforehand, as do its trends."], "members": [{"member": "TaEt", "note": "TaEt⁺ has 1 new Ta–C contact at a bonding distance (2.53 Å) and 1 new Ta–H contact at a bonding distance (2.18 Å). So this value isn't comparable with an intact ion's.", "ωB97M-V": 6.71, "PBE0-D3(BJ)": 6.36, "r²SCAN-D4": 6.27, "B2GP-PLYP-D3(BJ)": 6.6, "CCSD(T)": 6.72}, {"member": "TaEtCl", "note": "TaEtCl has 2 further Ta–H contacts at a bonding distance (2.09 Å). TaEtCl⁺ has 1 new Ta–C contact at a bonding distance (2.47 Å) and 1 new Ta–H contact at a bonding distance (2.07 Å). So this value isn't comparable with an intact ion's. The methods disagree on the spin of TaEtCl: the quartet is lower in PBE0-D3(BJ), by up to 0.05 eV. The relaxed TaEtCl is taken as the doublet in every method. In the reference determinant of CCSD(T), TaEtCl is a mixture of spins (⟨S²⟩ is 1.05, against 0.75 for a pure doublet), which makes CCSD(T) less sure.", "ωB97M-V": 7.03, "PBE0-D3(BJ)": 6.79, "r²SCAN-D4": 6.81, "B2GP-PLYP-D3(BJ)": 6.93, "CCSD(T)": 7.03}, {"member": "TaEtCl2", "note": "TaEtCl2⁺ has 1 new Ta–C contact at a bonding distance (2.44 Å) and 1 new Ta–H contact at a bonding distance (2.03 Å). So this value isn't comparable with an intact ion's. The singlet of TaEtCl2 lies too close to its triplet to be sure of its spin.", "ωB97M-V": 6.66, "PBE0-D3(BJ)": 6.6, "r²SCAN-D4": 6.54, "B2GP-PLYP-D3(BJ)": 6.57, "CCSD(T)": 6.67}, {"member": "TaEtCl3", "note": "TaEtCl3⁺ has 1 new Ta–H contact at a bonding distance (2.30 Å). So this value isn't comparable with an intact ion's.", "ωB97M-V": 6.74, "PBE0-D3(BJ)": 6.62, "r²SCAN-D4": 6.54, "B2GP-PLYP-D3(BJ)": 6.57, "CCSD(T)": 6.68}, {"member": "TaEtCl4", "ωB97M-V": 8.72, "PBE0-D3(BJ)": 8.57, "r²SCAN-D4": 8.45, "B2GP-PLYP-D3(BJ)": 8.64, "CCSD(T)": 8.75}], "agreement": {"margin": 0.05, "all methods": {"on_each_member's_sign": {"agree": 5, "disagree": 0}, "on_each_pair's_order": {"agree": 7, "disagree": 0, "too_close_to_tell": 3}}, "PBE0-D3(BJ) against ωB97M-V": {"on_each_member's_sign": {"agree": 5, "disagree": 0}, "on_each_pair's_order": {"agree": 7, "disagree": 0, "too_close_to_tell": 3}, "mean_difference": -0.184, "mean_absolute_difference_as_percent_of_the_mean_size": 2.6, "mean_absolute_difference_in_changes_between_members_as_percent_of_their_mean_size": 15.8}, "r²SCAN-D4 against ωB97M-V": {"on_each_member's_sign": {"agree": 5, "disagree": 0}, "on_each_pair's_order": {"agree": 7, "disagree": 0, "too_close_to_tell": 3}, "mean_difference": -0.25, "mean_absolute_difference_as_percent_of_the_mean_size": 3.5, "mean_absolute_difference_in_changes_between_members_as_percent_of_their_mean_size": 16.0}, "B2GP-PLYP-D3(BJ) against ωB97M-V": {"on_each_member's_sign": {"agree": 5, "disagree": 0}, "on_each_pair's_order": {"agree": 7, "disagree": 0, "too_close_to_tell": 3}, "mean_difference": -0.11, "mean_absolute_difference_as_percent_of_the_mean_size": 1.5, "mean_absolute_difference_in_changes_between_members_as_percent_of_their_mean_size": 4.5}, "CCSD(T) against ωB97M-V": {"on_each_member's_sign": {"agree": 5, "disagree": 0}, "on_each_pair's_order": {"agree": 7, "disagree": 0, "too_close_to_tell": 3}, "mean_difference": -0.002, "mean_absolute_difference_as_percent_of_the_mean_size": 0.3, "mean_absolute_difference_in_changes_between_members_as_percent_of_their_mean_size": 4.3}}}, {"quantity": "the adiabatic electron affinity, in eV", "methods_and_checks": ["Single points in PySCF, in a triple-zeta basis with diffuse functions (quadruple zeta for CCSD(T)), on ωB97X-D3(BJ) structures, with a shared spin–orbit shift and, unless the value is vertical, zero-point energy. A member may never have been made. Each ion has the lowest form that any start reached. Other isomers weren't searched for, and may lie lower. The check that follows covers only the members that are marked as within it. On 36 measured adiabatic electron affinities of transition metals' compounds (mostly oxides and carbonyls, with only two halides), ωB97M-V is off by a mean of 0.20 eV (9.8%), which passes the limit of 12% that was set beforehand, as do its trends."], "members": [{"member": "TaEt", "ωB97M-V": 0.47, "PBE0-D3(BJ)": 0.65, "r²SCAN-D4": 0.71, "B2GP-PLYP-D3(BJ)": 0.41, "CCSD(T)": 0.61}, {"member": "TaEtCl", "note": "TaEtCl has 2 further Ta–H contacts at a bonding distance (2.09 Å). The methods disagree on the spin of TaEtCl: the quartet is lower in PBE0-D3(BJ), by up to 0.05 eV. The relaxed TaEtCl is taken as the doublet in every method. The methods disagree on the spin of TaEtCl⁻: the singlet is lower in r²SCAN-D4, by up to 0.21 eV. The relaxed TaEtCl⁻ is taken as the triplet in every method. Its own record has more doubts.", "ωB97M-V": 0.76, "PBE0-D3(BJ)": 0.71, "B2GP-PLYP-D3(BJ)": 0.75, "CCSD(T)": 0.85}, {"member": "TaEtCl2", "note": "The methods disagree on the spin of TaEtCl2⁻: the quartet is lower in PBE0-D3(BJ) and r²SCAN-D4, by up to 0.13 eV. The relaxed TaEtCl2⁻ is taken as the doublet in every method. The singlet of TaEtCl2 lies too close to its triplet to be sure of its spin.", "ωB97M-V": 1.12, "PBE0-D3(BJ)": 0.93, "r²SCAN-D4": 0.97, "B2GP-PLYP-D3(BJ)": 1.08, "CCSD(T)": 1.19}, {"member": "TaEtCl3", "note": "The singlet of TaEtCl3⁻ lies too close to its triplet to be sure of its spin.", "ωB97M-V": 1.44, "PBE0-D3(BJ)": 1.34, "r²SCAN-D4": 1.28, "B2GP-PLYP-D3(BJ)": 1.28, "CCSD(T)": 1.37}, {"member": "TaEtCl4", "ωB97M-V": 2.28, "PBE0-D3(BJ)": 2.06, "r²SCAN-D4": 1.94, "B2GP-PLYP-D3(BJ)": 2.04, "CCSD(T)": 2.16}]}, {"quantity": "the peak of the total cross section for ionisation by electrons, in Å²", "methods_and_checks": ["The binary-encounter-Bethe (BEB) model, on PySCF's Hartree–Fock orbitals with its threshold moved to DFT's ionisation energy, or on G₀W₀'s levels from ωB97X-D3(BJ). Both have core potentials beyond Ne. On 1 measured peak cross section of a transition metal's compound, BEB on Hartree–Fock's levels is off by 0.30 Å² (2.0%), but that is too few to judge."], "members": [{"member": "TaEt", "BEB on Hartree–Fock's levels": 11.8, "BEB on G₀W₀'s levels": 14.1}, {"member": "TaEtCl", "note": "TaEtCl has 2 further Ta–H contacts at a bonding distance (2.09 Å). The methods disagree on the spin of TaEtCl: the quartet is lower in PBE0-D3(BJ), by up to 0.05 eV. The relaxed TaEtCl is taken as the doublet in every method. In the reference determinant of CCSD(T), TaEtCl is a mixture of spins (⟨S²⟩ is 1.05, against 0.75 for a pure doublet), which makes CCSD(T) less sure.", "BEB on Hartree–Fock's levels": 13.9, "BEB on G₀W₀'s levels": 16.0}, {"member": "TaEtCl2", "note": "The singlet of TaEtCl2 lies too close to its triplet to be sure of its spin.", "BEB on Hartree–Fock's levels": 16.4, "BEB on G₀W₀'s levels": 18.7}, {"member": "TaEtCl3", "BEB on Hartree–Fock's levels": 18.6, "BEB on G₀W₀'s levels": 21.3}, {"member": "TaEtCl4", "BEB on Hartree–Fock's levels": 20.9, "BEB on G₀W₀'s levels": 24.2}], "agreement": {"BEB on G₀W₀'s levels against BEB on Hartree–Fock's levels": {"on_each_member's_sign": {"agree": 5, "disagree": 0}, "on_each_pair's_order": {"agree": 10, "disagree": 0}, "mean_difference": 2.54, "mean_absolute_difference_as_percent_of_the_mean_size": 15.6, "mean_absolute_difference_in_changes_between_members_as_percent_of_their_mean_size": 12.2}}}, {"quantity": "the mean static electronic polarisability, in Å³", "methods_and_checks": ["ωB97M-V without its VV10 term, in PySCF, with all electrons in x2c-TZVPPall and diffuse functions. The polarisability is the electronic part alone, from the dipole in small static fields. The check that follows covers only the members that are marked as within it. On 16 measured polarisabilities (of hydrides, halides, three metallocenes and OsO4), ωB97M-V is off by a mean of 0.31 Å³ (3.6%), which passes the limit of 6% that was set beforehand, as do its trends."], "members": [{"member": "TaEt", "ωB97M-V": 15.9}, {"member": "TaEtCl", "note": "TaEtCl has 2 further Ta–H contacts at a bonding distance (2.09 Å). The methods disagree on the spin of TaEtCl: the quartet is lower in PBE0-D3(BJ), by up to 0.05 eV. The relaxed TaEtCl is taken as the doublet in every method. In the reference determinant of CCSD(T), TaEtCl is a mixture of spins (⟨S²⟩ is 1.05, against 0.75 for a pure doublet), which makes CCSD(T) less sure.", "ωB97M-V": 14.8}, {"member": "TaEtCl2", "note": "The singlet of TaEtCl2 lies too close to its triplet to be sure of its spin.", "ωB97M-V": 14.9}, {"member": "TaEtCl3", "ωB97M-V": 16.5}, {"member": "TaEtCl4", "ωB97M-V": 18.8}]}]}